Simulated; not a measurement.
{"formula": "AgGaGeS4", "space_group": "I-4", "property": "Bader charges", "method": {"name": "r²SCAN, with Bader's analysis of the density", "program": "our DFT code", "known_error": "In our tests on over 100 crystals, our DFT code's and VASP's mean charges of an element differed by 0.01 e in the median, and by about 0.3 e at most, in perchlorates, where our DFT code's match a calculation with all the electrons."}, "notes": ["A Bader charge is not an oxidation state: in a salt it's usually smaller, and in an alloy it also counts how the atoms share the space.", "Our own script averages the atoms' charges, and gives any maximum of the density on a bond between two like atoms of a non-metal or metalloid to those atoms.", "The remaining notes are on the crystal's structure and ground state.", "r²SCAN puts Cu's and Ag's filled d levels too high, so such a compound's gap is typically 0.6 to 1.1 eV too narrow, and can close."], "caution": "The crystal's structure or ground state is in some doubt; see the notes after the results.", "values": {"mean_charges_e": {"Ag": 0.45, "Ga": 1.32, "Ge": 1.43, "S": -0.8}, "mean_basin_volumes_Å3": {"Ag": 21.6, "Ga": 12.7, "Ge": 12.9, "S": 28.0}}, "structure": {"cell": {"a": 5.737, "c": 9.675}, "sites": [["Ag", "2a", 0, 0, 0], ["Ga", "2b", 0, 0, 0.5], ["Ge", "2c", 0, 0.5, 0.25], ["S", "8g", 0.2187, 0.2435, 0.3646]], "relaxed_in": "r²SCAN", "starting_structure": "a calculated one from the Alexandria database"}, "ground_state": {"method": "r²SCAN", "program": "our DFT code", "energy_above_hull_meV_per_atom": 0, "magnetic_order": "none"}, "notes_on_the_results": {"notes": ["The remaining notes are on the crystal's structure and ground state.", "Learned potentials relaxed some other structures of this formula and put them higher, and DFT didn't calculate them, so one may still be lower."]}, "run_times": {"this_property": ["Our DFT code, r²SCAN single point with Bader charges (7 atoms, 245 k-points): 14 s on 4 vCPUs (AMD EPYC)."]}}